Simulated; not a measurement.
{"formula": "BaSrAg2P2", "space_group": "P-3m1", "property": "relaxed structure and formation energy", "method": {"name": "r²SCAN+rVV10", "program": "dft", "known_error": "On compounds with a large volume per atom in our tests, it missed measured formation enthalpies by 0.06 eV per atom and volumes by 1.7% on average. Its competing phases and elements may have used any of our builds. Put on one zero, their energies agreed within 0.13 meV per atom in nine of ten, but about one magnetic run in fifty ended in another state."}, "notes": ["A learned potential took the relaxation's first steps, and DFT finished it. No distortion of lower symmetry was looked for, except any that an order of spins or orbitals brings, so the crystal may be unstable against one.", "The hull is built from a list of measured and predicted phases of these elements, in the same method. Most of those were relaxed by a learned potential and then loosely by DFT, which in a few left the potential's cell as it was.", "In our tests the cohesive energies of 22 transition metals missed by 0.4 eV per atom on average, and a compound carries its elements' errors in proportion.", "Our list of phases has no other structure of this formula, so none was compared."], "caution": "Some of these results are doubtful; see the notes after them.", "structure": {"cell": {"a": 4.438, "c": 8.542}, "sites": [["Ba", "1a", 0, 0, 0], ["Sr", "1b", 0, 0, 0.5], ["Ag", "2d", "1/3", "2/3", 0.2653], ["P", "2d", "1/3", "2/3", 0.7391]], "relaxed_in": "r²SCAN+rVV10", "before_relaxation": {"source": "a calculated one from the Open Quantum Materials Database", "space_group": "P-3m1", "cell": {"a": 4.481, "c": 8.667}, "sites": [["Ba", "1a", 0, 0, 0], ["Sr", "1b", 0, 0, 0.5], ["Ag", "2d", "1/3", "2/3", 0.2662], ["P", "2d", "1/3", "2/3", 0.7388]]}}, "values": {"formation_energy_eV_per_atom": -0.892, "energy_above_hull_meV_per_atom": 0, "cohesive_energy_eV_per_atom": 3.83, "band_gap_eV": 0.37, "gap_is_direct": false, "least_direct_gap_eV": 0.74, "density_g_per_cm3": 5.73, "volume_Å3_per_atom": 24.29, "magnetic_order": "none", "dimensions_of_bonding": 3, "is_polar": false, "nearest_neighbours_Å": {"Ag–P": 2.56, "Sr–Ag": 3.25, "Ba–P": 3.4}, "neighbours": {"Ba": "6 P at 3.40 Å [BaP₆ octahedron, angles 82 to 98°]", "Sr": "6 Ag at 3.25 Å and 6 P at 3.28 Å [SrP₆ octahedron, angles 85 to 95°]", "Ag": "3 P at 2.56 Å and 3 Sr at 3.25 Å [AgP₃ trigonal plane]", "P": "3 Ag at 2.56 Å, 3 Sr at 3.28 Å and 3 Ba at 3.40 Å"}, "shortest_distances_of_other_pairs_Å": {"Ba–Ag": 3.42}, "lowest_mixture_of_other_formulas": [{"formula": "BaAgP", "space_group": "P6_3/mmc", "share_of_atoms": 0.5, "formation_energy_eV_per_atom": -0.892, "structure_is_from": "the Materials Project"}, {"formula": "SrAgP", "space_group": "P6_3/mmc", "share_of_atoms": 0.5, "formation_energy_eV_per_atom": -0.892, "structure_is_from": "the Materials Project"}], "energy_above_that_mixture_meV_per_atom": 0}, "notes_on_the_results": {"notes": ["With a gap as narrow as this crystal's, r²SCAN+rVV10 can put the wrong valley lowest, as it does in Ge.", "Through its 6 P, Ba shares faces with 2 Sr, edges with 6 Ba and 6 Ag, and corners with 12 Sr and 6 Ag. Through its 6 P, Sr shares faces with 2 Ba, edges with 6 Sr and 6 Ag, and corners with 12 Ba and 6 Ag. Through its 3 P, Ag shares edges with 3 Ba and 3 Sr, and corners with 3 Ba, 3 Sr and 6 Ag (Ag–P–Ag 120°).", "The formation energy is relative to bcc Ba, fcc Sr (ferromagnetic in r²SCAN+rVV10, unlike the real metal; the moments lower that metal by about 8 meV per Sr atom), fcc Ag and black P (measured enthalpies usually start from red P or else from white P, which lies higher).", "No moments survive from a start with parallel spins.", "The band gap is indirect, from Γ to L. The least direct gap lies at Γ.", "In r²SCAN+rVV10, a gap as narrow as this crystal's is often half the real one, or less."]}, "run_times": {"relaxation_and_ground_state": ["The learned potential PET-MAD, first guess at the structure, which DFT may not use (6 atoms): 15 s on 4 vCPUs (AMD EPYC).", "r²SCAN+rVV10 single point, 3 runs (6 atoms): from 9 s (375 k-points) to 10 s (576 k-points) on 4 vCPUs (AMD EPYC), summing to 29 s.", "r²SCAN+rVV10 relaxation (6 atoms, 196 k-points, 5 steps): 13 s on 4 vCPUs (AMD EPYC).", "r²SCAN+rVV10 single point with band energies, 2 runs (6 atoms, 196 k-points): 10 s (bands at 38 k-points) and 16 s (bands at 118 k-points) on 4 vCPUs (AMD EPYC).", "Together these used 5.5 vCPU-minutes."]}}